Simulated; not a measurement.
{"formula": "CaY3", "space_group": "P4/mmm", "property": "relaxed structure and formation energy", "method": {"name": "r²SCAN", "program": "dft", "known_error": "On alloys and other crystals with few anions or none in our tests, it missed measured formation enthalpies by 0.05 eV per atom and volumes by 1.5% on average. Its competing phases and elements may have used any of our builds. Put on one zero, their energies agreed within 0.13 meV per atom in nine of ten, but about one magnetic run in fifty ended in another state."}, "notes": ["A learned potential took the relaxation's first steps, and DFT finished it. No distortion of lower symmetry was looked for, except any that an order of spins or orbitals brings, so the crystal may be unstable against one.", "The hull is built from a list of measured and predicted phases of these elements, in the same method. Most of those were relaxed by a learned potential and then loosely by DFT, which in a few left the potential's cell as it was.", "In our tests the cohesive energies of 22 transition metals missed by 0.4 eV per atom on average, and a compound carries its elements' errors in proportion.", "The states at the Fermi level are averaged over about 0.1 eV.", "A label such as Y1 counts that element's sites, in the structure's order.", "The formation energy is relative to fcc Ca and hcp Y (ferromagnetic in r²SCAN, unlike the real metal; the moments lower that metal by about 40 meV per Y atom)."], "caution": "Some of these results are doubtful; see the notes after them.", "structure": {"cell": {"a": 3.69, "c": 10.43}, "sites": [["Ca", "1a", 0, 0, 0], ["Y", "1b", 0, 0, 0.5], ["Y", "2h", 0.5, 0.5, 0.268]], "relaxed_in": "r²SCAN", "before_relaxation": {"source": "a calculated one from the Alexandria database", "space_group": "P4/mmm", "cell": {"a": 3.635, "c": 10.436}, "sites": [["Ca", "1a", 0, 0, 0], ["Y", "1b", 0, 0, 0.5], ["Y", "2h", 0.5, 0.5, 0.2682]]}}, "values": {"formation_energy_eV_per_atom": 0.112, "energy_above_hull_meV_per_atom": 112, "cohesive_energy_eV_per_atom": 3.5, "band_gap_eV": 0.0, "states_at_fermi_level_per_eV_per_atom": 1.51, "unenhanced_sommerfeld_coefficient_mJ_per_K2_per_mol_of_atoms": 3.56, "density_g_per_cm3": 3.59, "volume_Å3_per_atom": 35.51, "magnetic_order": "antiferromagnetic", "kind_of_order_is_decided_in_this_method": true, "net_moment_μB_per_formula_unit": 0.0, "dimensions_of_bonding": 3, "is_polar": false, "nearest_neighbours_Å": {"Y–Y": 3.56, "Ca–Ca": 3.69}, "neighbours": {"Ca": "4 Ca at 3.69 Å and 8 Y at 3.82 Å [cuboctahedron]", "Y1": "12 Y (8 at 3.56 and 4 at 3.69 Å) [cuboctahedron]", "Y2": "8 Y (4 at 3.56 and 4 at 3.69 Å) and 4 Ca at 3.82 Å [cuboctahedron]"}, "lowest_mixture_of_other_formulas": [{"formula": "Y", "share_of_atoms": 0.75}, {"formula": "Ca", "share_of_atoms": 0.25}], "energy_above_that_mixture_meV_per_atom": 112}, "notes_on_the_results": {"notes": ["Another structure of this formula, one from Alexandria in space group P-6m2, lies 72 meV per atom below the crystal. That structure has a formation energy of 0.040 eV per atom and 35.2 Å³ per atom, and is listed with 4 atoms in its primitive cell. On its own mesh of k-points, that structure's gap is zero in r²SCAN.", "DFT often gives a metal weak moments that the real one lacks, so this one's may not be real.", "In its magnetic order, a distortion shifts atoms by up to 0.01 Å, which is averaged out in the structure that is given."]}, "run_times": {"relaxation_and_ground_state": ["The learned potential PET-MAD, first guess at the structure, which DFT may not use (4 atoms): 9 s on 4 vCPUs (AMD EPYC).", "r²SCAN single point, 9 runs: from 4 s (4 atoms, 324 k-points, light settings) to 12 s (8 atoms, 192 k-points, spin-polarised, light settings) on 4 vCPUs (AMD EPYC), summing to 76 s.", "r²SCAN single point, 2 runs (8 atoms, 200 k-points, spin-polarised, light settings): 10 to 33 s each on 16 vCPUs.", "r²SCAN relaxation, 2 runs (4 atoms, 256 k-points, spin-polarised, 6 steps): 20 to 23 s each on 4 vCPUs (AMD EPYC).", "r²SCAN relaxation, 5 runs (spin-polarised): from 16 s (8 atoms, 140 k-points, 5 steps) to 2.9 min (8 atoms, 800 k-points, 5 steps) on 16 vCPUs, summing to 4.9 min.", "r²SCAN single point with band energies (8 atoms, 800 k-points, bands at 241 k-points, spin-polarised): 40 s on 16 vCPUs (AMD EPYC).", "Together these used 1.8 vCPU-hours."]}}